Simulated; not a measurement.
{"formula": "ZrMoMn4", "space_group": "F-43m", "property": "electric field gradients and quadrupole couplings", "method": {"name": "r²SCAN", "program": "dft", "known_error": "In our tests on 74 crystals, none a known magnet or with a U, 83 quadrupole couplings lay typically 10% from the measured ones, but small ones can be far off, and in four salts with nearly degenerate d orbitals Fe's Mössbauer splittings were mostly 1.6 to 3 times too large."}, "notes": ["The gradients are for atoms at rest. Vzz is the tensor's principal value of largest size. A coupling is the size of eQVzz/h, for the isotope's tabulated quadrupole moment Q (Stone, IAEA, INDC(NDS)-0833, 2021).", "The gradients are those of the magnetic state, whose order, uneven filling of the orbitals or slight distortion can give a site a gradient or an asymmetry that the structure's symmetry forbids. Where it makes a site's atoms differ, the largest is given. An NQR line leaves out the hyperfine field of that order, which would split it.", "The remaining notes are on the crystal's structure and ground state.", "r²SCAN can give a metal moments that are too large, or that the real one lacks, and can choose the wrong order.", "r²SCAN's large moments on Mn made several metals' volumes over 5% too large in our tests."], "caution": "Some of these results are doubtful; see the notes after them.", "structure": {"cell": {"a": 7.142}, "sites": [["Zr", "4a", 0, 0, 0], ["Mo", "4c", 0.25, 0.25, 0.25], ["Mn", "16e", 0.6247, 0.6247, 0.6247]], "relaxed_in": "r²SCAN", "starting_structure": "a calculated one from the Alexandria database"}, "values": {"sites": {"Zr": {"Vzz_1e21_V_per_m2": 2.48, "asymmetry": 0.63, "isotope": "91Zr", "quadrupole_coupling_size_MHz": 10.5, "highest_NQR_line_MHz": 2.96}, "Mo": {"Vzz_1e21_V_per_m2": -1.24, "asymmetry": 0.63, "isotope": "95Mo", "quadrupole_coupling_size_MHz": 0.659, "highest_NQR_line_MHz": 0.185}, "Mn": {"Vzz_1e21_V_per_m2": 1.56, "asymmetry": 0.89, "Vzz_axis": "at 56° to its shortest bond (to Mn)", "isotope": "55Mn", "quadrupole_coupling_size_MHz": 12.4, "highest_NQR_line_MHz": 3.35}}}, "ground_state": {"method": "r²SCAN", "program": "dft", "energy_above_hull_meV_per_atom": 90, "magnetic_order": "antiferromagnetic"}, "notes_on_the_results": {"notes": ["By Löwdin's projections, Mn's d orbitals hold 5.66 electrons, and dxy + dx²−y² − (dxz + dyz)/2 − dz² is +0.06, with z along the axis of Vzz. These counts move charge from anions to cations, so they compare only between sites with like neighbours, and to about 0.03 electron. A positive imbalance makes Vzz more positive, but uneven p orbitals, which aren't counted, often outweigh it.", "At Zr and Mo, a coarser mesh of k-points may change the gradient by up to a quarter, or by 0.04 × 10²¹ V/m² where it is small.", "Where the asymmetry is near 1, Vzz's sign and axis say little.", "The remaining notes are on the crystal's structure and ground state.", "In its magnetic order, a distortion strains the crystal by up to 1.1% and shifts atoms by up to 0.05 Å, which is averaged out in the structure that is given."]}, "run_times": {"this_property": ["r²SCAN single point with electric field gradients, 2 runs (12 atoms, spin-polarised): 34 s (500 k-points) and 53 s (972 k-points) on 16 vCPUs (AMD EPYC).", "r²SCAN single point (12 atoms, 500 k-points, spin-polarised): 39 s on 16 vCPUs (AMD EPYC).", "Together these used 34 vCPU-minutes."]}}